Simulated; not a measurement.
{"formula": "GdIrSi", "space_group": "Pnma", "property": "Mössbauer parameters", "of": {"nucleus": "155Gd"}, "method": {"name": "r²SCAN", "program": "dft", "known_error": "In our tests its isomer shifts missed 17 measured ones by 0.02 mm/s on average, of a range of 0.7."}, "notes": ["The parameters are for atoms at rest. Velocities are for the γ ray of 86.5 keV. The coupling is eQVzz, for the ground level's tabulated quadrupole moment Q of +1270 mb (Stone, IAEA, INDC(NDS)-0833, 2021).", "The isomer shift is against a source in SmPd₃, from the density at the nucleus by a straight line that is fitted to the measured shifts of 17 sites. Thirteen of those sites are in closely related silicides, and none is in an oxide. In our tests on three metals, Vzz was 0.4 to 1.6 times the measured one.", "Spin–orbit coupling is left out, which can move the gradients at and beside Gd and Ir. In our tests it moved some heavy elements' by next to nothing, and Bi's in Bi₂Se₃ by over half.", "The gradients are those of the magnetic state, whose order, uneven filling of the orbitals or slight distortion can give a site a gradient or an asymmetry that the structure's symmetry forbids.", "Where the asymmetry is near 1, the signs and Vzz's axis say little.", "The remaining notes are on the crystal's structure and ground state.", "r²SCAN can choose the wrong magnetic order in a metal."], "caution": "The crystal's structure or ground state is in some doubt; see the notes after the results.", "values": {"sites": {"Gd": {"isomer_shift_mm_per_s": 0.35, "quadrupole_coupling_mm_per_s": 3.01, "Vzz_1e21_V_per_m2": 6.85, "asymmetry": 0.9, "Vzz_axis": "towards a neighbouring Si"}}}, "structure": {"cell": {"a": 7.021, "b": 4.288, "c": 7.24}, "sites": [["Gd", "4c", 0.0077, 0.25, 0.1808], ["Ir", "4c", 0.3498, 0.25, 0.9298], ["Si", "4c", 0.1962, 0.25, 0.61]], "relaxed_in": "r²SCAN", "starting_structure": "a calculated one from the Open Quantum Materials Database"}, "ground_state": {"method": "r²SCAN", "program": "dft", "energy_above_hull_meV_per_atom": 10, "magnetic_order": "ferromagnetic", "kind_of_order_is_decided_in_this_method": false}, "notes_on_the_results": {"notes": ["No hyperfine field is given, since in our tests at Eu and Gd its contact part was 3 to 8 times the whole measured field.", "The remaining notes are on the crystal's structure and ground state.", "Learned potentials relaxed some other structures of this formula and put them higher, and DFT didn't calculate them, so one may still be lower.", "The magnetic order is undecided, since the lowest states are too close to rank with confidence."]}, "run_times": {"this_property": ["r²SCAN single point with electric field gradients, 2 runs (12 atoms, spin-polarised): 35 s (400 k-points) and 70 s (882 k-points) on 16 vCPUs (AMD EPYC)."]}}